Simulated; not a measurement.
{"material": "amorphous SiO₂/largely crystalline HfO₂ with an oxide layer of 50% Tb and 50% Zr", "family": "dipole layers between amorphous silica and largely crystalline hafnia", "design": {"dopant": "Zr", "codopant": "Tb", "share": 50}, "added_cations_1e14_per_cm2": {"Tb": 3.63, "Zr": 3.63}, "method": "Learned potentials made this structure. NEP89 quenched the two films, and PET-MAD relaxed them, and then, with every mass set to 25 u, melted the middle of the stack at 5000 K, held it at 3200 K for 4.5 ps, cooled it to 1400 K in 9 ps and then to 100 K, and relaxed it. r²SCAN in our DFT code at 500 eV (PAW, Γ point, dipole correction) then relaxed it for up to 12 steps, towards 0.12 eV/Å. Atoms tagged 0 stayed where the potentials put them, and those tagged 2 moved as one body. The undoped stacks' and crystalline oxides' values were calculated beforehand in our DFT code, with the same PAW files. A threshold shift is the vacuum step of a blank, which is the same stack with a layer of HfO₂, less this stack's. The learned potential is poor for open 4f shells, so it melted Y in place of Tb, and only the DFT relaxation tells the two apart. There Tb is trivalent, with its 4f electrons held in the core, so their levels are left out of the gap.", "check_against_measurements": "This method missed its check: for six elements, differences between mean shifts were 0.32 V off, where 0.25 was allowed and predicting no change gives 0.44. That supports a large change's direction, and not its size. The other quantities are unchecked. No measured shift was compared for Tb. No measured shift was compared for Zr.", "limits": "There is no silicon channel, gate metal or fixed charge, and the layer was put at the interface by hand. The potentials have no explicit long-range electrostatics. PET-MAD's energies favour large dipoles more than r²SCAN's do, so it probably exaggerates differences between layers. The slab's free faces can set its gap. The melt's height is fixed by an assumed volume for each oxide, which the added thickness mostly repeats.", "note": "This is one small glass. Its step scatters from glass to glass by 0.6 to 1.2 V, depending on the layer, so only the mean of many is a prediction. A state's shares are as our DFT code divides it among the atoms, and another division would give other shares.", "caution": "Some of these results are doubtful; see the notes after them.", "zero_of_the_shifts": "The blank only adds HfO₂ to HfO₂, which should shift nothing, yet its vacuum step lies 0.26 ± 0.05 V from that of the stack with no layer, for an unknown cause. So the zero of these shifts is unsure by about that much, and those from the blank were mostly more negative than the measured ones.", "threshold_shift_of_all_cells_V": {"mean": -0.348, "standard_error": 0.06, "cells": 125, "mean_from_the_stack_with_no_layer": -0.085}, "r2SCAN": {"vacuum_step_hafnia_less_silica_eV": -1.669, "slab_gap_eV": 3.843, "highest_filled_state_shares": {"O": 0.95, "Si": 0.03, "Hf": 0.0, "Tb": 0.02, "Zr": 0.0}, "lowest_empty_state_shares": {"O": 0.39, "Si": 0.0, "Hf": 0.61, "Tb": 0.0, "Zr": 0.0}, "threshold_shift_V": 0.207, "largest_force_left_eV_per_angstrom": 0.079, "dopants": {"Tb": {"effective_coordination_number": 5.75, "oxygen_bond_angstrom": 2.327, "share_of_its_oxygens_on_Si": 0.67, "share_of_its_oxygens_on_Hf": 0.39}, "Zr": {"effective_coordination_number": 4.67, "oxygen_bond_angstrom": 2.054, "share_of_its_oxygens_on_Si": 0.57, "share_of_its_oxygens_on_Hf": 0.48}}, "Si_O_Si_bridges": 38, "oxygens_on_one_Si": 20, "O_O_bonds": 0}, "structure_from_the_learned_potentials": {"cell_angstrom": [10.5, 10.5, 29.0], "elements": "O Si O O O O O O O O O O O Si Si Si O O Si Si O O O O Si Si O Si Si O Si O Si O O O O Si O Si Si O O O Si O O O O O Si O O O O O O O Si O Si O Si O O Si Si Si Si O O O Hf O O Hf Hf O O O O O O O O O O O O Hf O O O Hf O Hf O O O O O O Hf O Hf O O Hf Hf Hf O O Hf O O O Hf Hf O O O O Hf O Hf Hf O Hf O Hf O Hf O O Hf Hf O O O Hf O O O Hf O O O O O Tb O O O O Zr O Tb O O Zr Tb Zr Zr O Tb O", "tags": "0110011100010000110011011111000110010011100000101001011000011110001100111112112222211121222111121121222111221121222211221121212211222112221112121111111111111111111111", "positions_angstrom": [[9.02, 7.674, 5.968], [7.664, 8.669, 13.961], [3.766, 7.717, 10.267], [6.569, 7.898, 8.578], [5.704, 0.952, 7.62], [9.875, 0.825, 14.093], [6.656, 9.35, 12.872], [2.33, 1.552, 9.98], [7.184, 9.766, 6.03], [5.627, 4.313, 5.402], [6.888, 3.154, 7.287], [1.604, 4.106, 10.888], [9.786, 10.264, 5.928], [10.114, 6.482, 6.306], [3.222, 9.884, 6.248], [6.782, 3.162, 5.658], [1.473, 8.42, 13.212], [2.28, 10.464, 14.743], [4.653, 4.762, 6.668], [9.652, 3.538, 5.943], [5.69, 5.907, 10.278], [9.977, 2.571, 12.124], [3.261, 10.345, 7.8], [5.965, 2.682, 9.638], [4.48, 6.596, 11.216], [2.275, 7.81, 9.648], [1.833, 9.382, 9.662], [1.891, 8.881, 14.723], [9.175, 4.836, 8.565], [6.327, 1.685, 5.168], [5.993, 0.391, 6.096], [7.133, 9.905, 10.23], [9.63, 1.064, 12.483], [0.166, 2.249, 5.801], [3.303, 5.57, 6.243], [10.218, 5.73, 12.214], [5.41, 5.811, 7.634], [2.508, 6.942, 6.66], [7.784, 9.505, 15.345], [5.498, 2.559, 11.187], [7.858, 8.716, 9.365], [2.224, 7.022, 8.253], [3.272, 8.268, 6.168], [9.987, 6.098, 7.898], [8.67, 9.215, 6.459], [1.891, 0.118, 5.627], [8.766, 7.912, 10.455], [4.352, 3.371, 7.504], [5.565, 0.986, 11.609], [10.084, 5.055, 5.496], [0.534, 0.724, 6.33], [9.899, 4.655, 9.954], [1.067, 7.062, 5.949], [2.088, 2.35, 12.776], [6.464, 3.484, 12.14], [8.748, 9.251, 8.08], [8.274, 3.358, 5.087], [9.363, 3.619, 7.526], [5.638, 2.512, 8.093], [3.997, 3.092, 11.201], [6.842, 10.486, 11.718], [3.368, 5.727, 11.926], [0.546, 5.34, 10.877], [4.597, 10.316, 5.528], [0.81, 0.624, 7.96], [6.348, 6.304, 8.834], [2.427, 2.725, 11.227], [1.838, 4.984, 15.779], [2.168, 0.381, 8.85], [7.698, 5.417, 8.829], [10.332, 10.374, 11.615], [1.135, 6.918, 10.509], [0.007, 7.302, 17.819], [8.841, 6.884, 19.132], [6.362, 6.58, 19.438], [1.963, 0.796, 23.481], [1.959, 9.645, 19.707], [0.152, 8.79, 20.292], [3.712, 7.194, 23.912], [3.712, 10.001, 23.853], [7.211, 10.003, 23.861], [7.214, 1.945, 23.911], [3.713, 4.752, 23.858], [10.172, 1.292, 16.793], [7.242, 3.883, 20.112], [5.374, 3.803, 18.241], [8.953, 4.798, 21.905], [1.681, 5.49, 14.236], [8.962, 7.52, 22.097], [8.962, 0.798, 23.483], [5.461, 10.046, 21.899], [0.562, 8.745, 15.744], [0.831, 5.789, 16.771], [5.285, 10.016, 19.636], [8.579, 1.436, 19.036], [1.963, 6.046, 23.485], [9.152, 9.158, 17.878], [6.05, 6.626, 16.776], [8.952, 10.047, 21.899], [9.049, 3.876, 18.172], [7.21, 4.754, 23.866], [5.462, 4.798, 21.904], [5.464, 0.797, 23.484], [7.104, 3.33, 16.22], [5.303, 5.031, 19.816], [3.414, 0.559, 19.287], [3.712, 1.942, 23.911], [0.213, 3.383, 22.385], [0.005, 2.31, 18.417], [2.001, 4.7, 19.774], [1.96, 4.794, 21.902], [0.14, 3.595, 20.288], [3.714, 8.632, 22.382], [1.963, 2.268, 22.093], [5.463, 7.519, 22.099], [1.96, 10.043, 21.898], [6.417, 3.129, 14.262], [9.138, 5.05, 19.818], [0.21, 10.002, 23.85], [0.214, 7.194, 23.911], [1.917, 3.192, 18.415], [3.739, 3.534, 20.306], [0.213, 8.631, 22.381], [9.161, 8.598, 13.335], [7.213, 3.388, 22.388], [9.144, 10.097, 19.689], [7.214, 7.196, 23.913], [3.713, 3.383, 22.385], [8.688, 6.805, 16.695], [7.19, 2.794, 18.255], [0.214, 1.943, 23.91], [8.961, 6.048, 23.488], [5.465, 2.27, 22.099], [7.249, 9.235, 19.997], [7.243, 7.753, 18.092], [5.464, 6.047, 23.489], [8.963, 2.271, 22.097], [0.212, 4.752, 23.856], [3.535, 5.898, 19.178], [3.885, 2.309, 18.4], [3.586, 1.838, 16.594], [1.963, 7.517, 22.095], [0.528, 5.98, 19.386], [7.212, 8.637, 22.385], [0.532, 0.655, 19.435], [4.728, 2.225, 14.181], [5.425, 7.02, 12.457], [7.35, 7.082, 14.182], [5.766, 4.958, 14.33], [7.243, 5.686, 12.393], [1.83, 8.328, 18.182], [3.369, 5.35, 16.186], [3.743, 8.772, 20.303], [1.466, 3.378, 15.491], [2.832, 1.851, 14.741], [8.004, 0.951, 12.287], [0.062, 3.962, 13.589], [5.821, 1.317, 18.774], [3.138, 7.985, 15.294], [9.667, 10.217, 15.731], [3.824, 7.273, 17.372], [7.44, 5.643, 15.693], [10.427, 8.425, 11.874], [8.326, 4.484, 14.073], [3.803, 6.207, 13.996], [5.428, 8.862, 18.047]]}, "structure_after_r2SCAN": {"cell_angstrom": [10.5, 10.5, 29.0], "elements": "O Si O O O O O O O O O O O Si Si Si O O Si Si O O O O Si Si O Si Si O Si O Si O O O O Si O Si Si O O O Si O O O O O Si O O O O O O O Si O Si O Si O O Si Si Si Si O O O Hf O O Hf Hf O O O O O O O O O O O O Hf O O O Hf O Hf O O O O O O Hf O Hf O O Hf Hf Hf O O Hf O O O Hf Hf O O O O Hf O Hf Hf O Hf O Hf O Hf O O Hf Hf O O O Hf O O O Hf O O O O O Tb O O O O Zr O Tb O O Zr Tb Zr Zr O Tb O", "tags": "0110011100010000110011011111000110010011100000101001011000011110001100111112112222211121222111121121222111221121222211221121212211222112221112121111111111111111111111", "positions_angstrom": [[9.02, 7.674, 5.968], [7.623, 8.568, 13.912], [3.768, 7.748, 10.255], [6.569, 7.898, 8.578], [5.704, 0.952, 7.62], [9.864, 0.827, 13.982], [6.652, 9.268, 12.8], [2.311, 1.559, 9.954], [7.184, 9.766, 6.03], [5.627, 4.313, 5.402], [6.888, 3.154, 7.287], [1.55, 4.09, 10.94], [9.786, 10.264, 5.928], [10.114, 6.482, 6.306], [3.222, 9.884, 6.248], [6.782, 3.162, 5.658], [1.436, 8.296, 13.094], [2.239, 10.302, 14.603], [4.653, 4.762, 6.668], [9.652, 3.538, 5.943], [5.67, 5.888, 10.249], [9.941, 2.463, 11.908], [3.261, 10.345, 7.8], [5.947, 2.653, 9.63], [4.465, 6.595, 11.175], [2.275, 7.827, 9.639], [1.837, 9.393, 9.651], [1.897, 8.713, 14.606], [9.175, 4.836, 8.565], [6.327, 1.685, 5.168], [5.993, 0.391, 6.096], [7.168, 9.924, 10.204], [9.555, 1.0, 12.38], [0.166, 2.249, 5.801], [3.303, 5.57, 6.243], [10.193, 5.764, 12.194], [5.41, 5.811, 7.634], [2.508, 6.942, 6.66], [7.683, 9.362, 15.326], [5.437, 2.484, 11.148], [7.85, 8.708, 9.353], [2.224, 7.022, 8.253], [3.272, 8.268, 6.168], [9.987, 6.098, 7.898], [8.67, 9.215, 6.459], [1.891, 0.118, 5.627], [8.686, 7.836, 10.457], [4.352, 3.371, 7.504], [5.485, 0.9, 11.548], [10.084, 5.055, 5.496], [0.534, 0.724, 6.33], [9.893, 4.666, 9.955], [1.067, 7.062, 5.949], [2.022, 2.258, 12.716], [6.443, 3.392, 12.047], [8.748, 9.251, 8.08], [8.274, 3.358, 5.087], [9.363, 3.619, 7.526], [5.638, 2.512, 8.093], [3.955, 3.062, 11.182], [6.799, 10.449, 11.689], [3.34, 5.705, 11.821], [0.539, 5.363, 10.871], [4.597, 10.316, 5.528], [0.81, 0.624, 7.96], [6.348, 6.304, 8.834], [2.385, 2.697, 11.202], [1.854, 4.812, 15.646], [2.168, 0.381, 8.85], [7.698, 5.417, 8.829], [10.162, 10.251, 11.522], [1.118, 6.925, 10.476], [0.033, 7.161, 17.638], [8.831, 6.681, 18.905], [6.314, 6.44, 19.159], [1.995, 0.602, 23.238], [1.993, 9.491, 19.484], [0.184, 8.605, 20.047], [3.744, 7.0, 23.669], [3.744, 9.808, 23.61], [7.243, 9.809, 23.618], [7.246, 1.751, 23.668], [3.744, 4.558, 23.615], [10.255, 1.026, 16.594], [7.276, 3.722, 19.873], [5.403, 3.634, 18.014], [8.984, 4.605, 21.662], [1.736, 5.288, 14.091], [8.993, 7.326, 21.854], [8.994, 0.604, 23.24], [5.493, 9.853, 21.656], [0.574, 8.545, 15.616], [0.84, 5.634, 16.604], [5.322, 9.844, 19.414], [8.62, 1.27, 18.805], [1.995, 5.852, 23.242], [9.179, 8.986, 17.675], [6.09, 6.489, 16.536], [8.983, 9.853, 21.656], [9.091, 3.698, 17.922], [7.242, 4.56, 23.623], [5.493, 4.604, 21.661], [5.496, 0.603, 23.241], [7.146, 3.133, 16.036], [5.331, 4.864, 19.582], [3.462, 0.398, 19.124], [3.744, 1.748, 23.668], [0.245, 3.189, 22.142], [0.047, 2.127, 18.155], [2.018, 4.518, 19.54], [1.992, 4.6, 21.659], [0.17, 3.399, 20.05], [3.746, 8.438, 22.139], [1.995, 2.074, 21.85], [5.494, 7.325, 21.856], [1.992, 9.849, 21.655], [6.428, 2.956, 14.117], [9.178, 4.854, 19.574], [0.242, 9.808, 23.607], [0.245, 7.0, 23.668], [1.955, 3.015, 18.193], [3.765, 3.349, 20.077], [0.245, 8.437, 22.138], [9.187, 8.651, 13.443], [7.244, 3.194, 22.145], [9.183, 9.939, 19.463], [7.246, 7.002, 23.67], [3.745, 3.189, 22.142], [8.734, 6.666, 16.476], [7.22, 2.612, 18.046], [0.246, 1.749, 23.667], [8.993, 5.855, 23.245], [5.497, 2.076, 21.856], [7.285, 9.056, 19.772], [7.279, 7.616, 17.846], [5.495, 5.854, 23.246], [8.994, 2.077, 21.854], [0.243, 4.559, 23.613], [3.546, 5.719, 19.003], [3.929, 2.131, 18.22], [3.591, 1.575, 16.446], [1.994, 7.323, 21.852], [0.546, 5.811, 19.197], [7.244, 8.443, 22.142], [0.563, 0.491, 19.223], [4.699, 2.125, 14.069], [5.419, 6.959, 12.421], [7.407, 6.96, 14.014], [5.822, 4.813, 14.194], [7.237, 5.573, 12.249], [1.874, 8.172, 17.976], [3.38, 5.166, 16.076], [3.778, 8.581, 20.056], [1.448, 3.21, 15.398], [2.804, 1.69, 14.638], [7.896, 0.953, 12.331], [0.065, 3.8, 13.456], [5.858, 1.148, 18.571], [3.156, 7.829, 15.146], [9.657, 10.002, 15.502], [3.869, 7.141, 17.253], [7.494, 5.477, 15.513], [10.35, 8.318, 11.858], [8.348, 4.335, 13.911], [3.867, 6.028, 13.926], [5.469, 8.74, 17.807]]}, "notes_on_the_results": {"known_limit": "Where our DFT code holds a lanthanide's 4f shell in the core, it uses pslibrary's PAW files with an added f projector. That projector was set by agreement with VASP, so a repeat in VASP isn't wholly independent. "}, "run_times": ["melt and quench of 2 cells with the learned potential PET-MAD, 64 runs (166 atoms): 2,493 to 5,575 s each on 4 vCPUs (AMD EPYC, Intel Xeon).", "r²SCAN relaxation in our DFT code, 127 runs (166 atoms): 112 to 939 s each on 16 vCPUs (AMD EPYC, Intel Xeon).", "HSE06 single point in our DFT code, 4 runs (166 atoms): 434 to 899 s each on 16 vCPUs (AMD EPYC, Intel Xeon)."]}